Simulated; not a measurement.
{"formula": "LiAgCl2", "space_group": "I-42d", "property": "effective masses", "method": {"name": "r²SCAN without spin–orbit coupling or phonons, as the bare bands' conductivity masses, averaged over each edge's carriers at 300 K", "program": "The DFT code and BoltzTraP2 26.3.1", "known_error": "We have no test on bands as narrow as its holes', whose masses depend strongly on the functional, and whose real carriers often hop as small polarons, while in our tests the electrons' masses of 12 semiconductors were 8% off HSE06's."}, "notes": ["A carrier's mass is the harmonic mean over directions.", "The distance to the next band is the least at one k-point, among the states within 0.1 eV of the edge.", "The remaining notes are on the crystal's structure and ground state.", "r²SCAN puts Cu's and Ag's filled d levels too high, so such a compound's gap is typically 1 to 2 eV too narrow, and can close."], "values": {"electron_mass_mₑ": 0.47, "electron_masses_by_direction_mₑ": {"in the ab plane": 0.46, "along c": 0.48}, "electron_density_of_states_mass_mₑ": 0.46, "effective_density_of_conduction_states_at_300_K_per_cm3": 7.8e+18, "conduction_bottom_at": "Γ", "distance_to_the_next_conduction_band_eV": 2.43, "hole_mass_mₑ": 4.5, "hole_masses_by_direction_mₑ": {"in the ab plane": 5.3, "along c": 3.4}, "hole_density_of_states_mass_mₑ": 5.2, "effective_density_of_valence_states_at_300_K_per_cm3": 3e+20, "valence_top_at": "Γ", "distance_to_the_next_valence_band_eV": 0.15}, "structure": {"cell": {"a": 5.793, "c": 11.072}, "sites": [["Li", "4a", 0, 0, 0], ["Ag", "4b", 0, 0, 0.5], ["Cl", "8d", 0.2148, 0.25, 0.125]], "relaxed_in": "r²SCAN", "starting_structure": "a calculated one from the Open Quantum Materials Database"}, "ground_state": {"method": "r²SCAN", "program": "dft", "energy_above_hull_meV_per_atom": 24, "magnetic_order": "none"}, "run_times": {"this_property": ["r²SCAN single point with band energies, 3 runs (8 atoms, 75 k-points): from 8 s (bands at 3 k-points) to 14 s (bands at 50 k-points) on 4 vCPUs (AMD EPYC), summing to 35 s.", "r²SCAN single point with band energies, 3 runs (8 atoms, 75 k-points): from 10 s (bands at 169 k-points) to 15 s (bands at 320 k-points) on 16 vCPUs (AMD EPYC), summing to 35 s.", "BoltzTraP2, band interpolation and Boltzmann transport (8 atoms, 5 bands, 236 irreducible k-points): 10 s on 4 vCPUs (Intel Xeon).", "Together these used 12 vCPU-minutes."]}}